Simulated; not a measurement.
{"formula": "ZnIn2TeSe3", "space_group": "P1", "property": "surface energy and band edges", "of": {"face": "(1 0 -1)", "terminations": ["Zn, with Se at 0.65 Å beneath it as cut", "Se, with In at 0.81 Å beneath it as cut"]}, "method": {"name": "r²SCAN+rVV10 on a slab", "program": "dft"}, "notes": ["The cut breaks 2.6 In–Se (2.60 Å), 2.6 Zn–Se (2.47 Å) and 2.6 Zn–Te (2.64 Å) bonds per nm², for the two new faces together.", "The slab's two sides differ, so its energy and stress are their means, and any pair of numbers is in the order of the terminations.", "The slab is bare and stoichiometric. A learned potential (PET-OMat) chose its cut.", "The values leave out spin–orbit coupling.", "The remaining notes are on the crystal's structure and ground state.", "The gap in r²SCAN+rVV10 is typically 20 to 30% too narrow, by our tests."], "caution": "Some of these results are doubtful; see the notes after them.", "values": {"mean_surface_energy_J_per_m2": null, "ionisation_energy_eV": null, "electron_affinity_eV": null}, "structure": {"cell": {"a": 5.817, "b": 5.836, "c": 7.105, "alpha": 113.3, "beta": 113.18, "gamma": 90.82}, "sites": [["Zn", "1a", 0, 0, 0], ["In", "1a", 0.2588, 0.7745, 0.5139], ["In", "1a", 0.4881, 0.5154, 0.0026], ["Te", "1a", 0.8619, 0.3536, 0.2822], ["Se", "1a", 0.0892, 0.1414, 0.7466], ["Se", "1a", 0.385, 0.9214, 0.26], ["Se", "1a", 0.6464, 0.6243, 0.7455]], "relaxed_in": "r²SCAN+rVV10", "starting_structure": "a calculated one from the Open Quantum Materials Database", "slab": {"atoms": 28, "thickness_A": 20.8, "surface_cell": {"a": 5.84, "b": 7.2, "gamma": 113.7}}}, "ground_state": {"method": "r²SCAN+rVV10", "program": "dft", "energy_above_hull_meV_per_atom": 9, "magnetic_order": "none"}, "notes_on_the_results": {"notes": ["As cut, the slab has an electric field inside, from a polar cut or from charge that passes between its sides, and it wasn't relaxed. Another termination of this face needn't have one. Such a field tilts a slab's levels, and makes its energy depend on its thickness. So its figures are unreliable, and none is given as a value."], "on_the_method": {"known_error": "None applies, since it gives no value."}}, "run_times": {"this_property": ["The learned potential PET-OMat, first guess at the structure, which DFT may not use (7 atoms): 10 s on 4 vCPUs (AMD EPYC).", "The learned potential PET-OMat, screening and relaxations of candidate slabs, 6 runs (at most 128 atoms): from 55 s (1 face) to 4.2 min (14 faces) on 16 vCPUs (AMD EPYC), summing to 10 min.", "r²SCAN+rVV10 single point, 34 runs: from 9 s (14 atoms, 40 k-points) to 4.7 min (56 atoms, 50 k-points, cell with vacuum) on 16 vCPUs (AMD EPYC), summing to 41 min.", "r²SCAN+rVV10 single point, 6 runs (7 atoms): from 10 s to 13 s (both of those: 60 k-points) on 4 vCPUs (AMD EPYC), summing to 69 s.", "r²SCAN+rVV10 relaxation in a fixed cell, 2 runs (6 k-points, cell with vacuum): 78 s (42 atoms, 7 steps) and 3.6 min (56 atoms, 17 steps) on 16 vCPUs (AMD EPYC).", "r²SCAN+rVV10 single point with band energies (56 atoms, 15 k-points, bands at 22 k-points, cell with vacuum): 3.2 min on 16 vCPUs (AMD EPYC).", "r²SCAN+rVV10 single point with band energies, 2 runs (7 atoms, bands at 1 k-point): 8 s (45 k-points) and 16 s (100 k-points) on 4 vCPUs (AMD EPYC).", "HSE06 single point with band energies (7 atoms, 100 k-points, bands at 2 k-points): 40 s on 16 vCPUs (AMD EPYC).", "HSE06 single point (42 atoms, 6 k-points, cell with vacuum): 3.3 min on 16 vCPUs (AMD EPYC).", "Together these used 17 vCPU-hours.", "These runs were for 11 cuts of its faces together."]}}